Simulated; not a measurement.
{"material": "amorphous Hf₀.₆Zr₀.₄O₂ on SiGe₃", "family": "amorphous insulators on silicon, germanium and other cubic channels", "design": {"channel": "SiGe3", "host": "Hf", "guest": "Zr", "share": 0.4, "nitrogen": 0}, "what": "one periodic stack of amorphous Hf₀.₆Zr₀.₄O₂ and SiGe₃(001), with two interfaces", "formula": "Hf24Zr16Ge64O96Si24", "method": "A stack is periodic, with two abrupt interfaces on SiGe₃(001), and has no native oxide, interlayer, hydrogen or fixed charge. The insulator has just enough extra anions to take the electrons of the faces' cut bonds. The channel is an unstrained, ordered cell of eight atoms, and not a random alloy. The insulator was melted and quenched between the faces by the learned potential PET-MAD, with every mass set to 25 u, under restraints that keep the channel whole, its back bonds free of anions, the anions apart and the film unpolarised. Then r²SCAN relaxed it for up to about eight steps at one k-point, with the channel's inner planes held, and lined up the two sides by the potentials at their atoms. The insulator's edges are medians over 6 cells of the glass alone, which PET-MAD quenched and r²SCAN relaxed. They are from PBE0 with 1/ε∞ of exact exchange, in one snapshot of PET-MAD's zero-point and 300 K vibrations. The channel's edges are HSE06's at r²SCAN's lattice, with the valence edge raised as spin–orbit coupling raises r²SCAN's. The code is our DFT code, but for the channel's lattice and spin–orbit shift and the glass's ε∞, which are VASP's.", "check_against_measurements": {"summary": "This method failed its check, against internal photoemission from one group on 12 channels and photoemission from seven groups on silicon. Between channels, a change in the insulator's conduction edge over the channel's valence edge was 0.68 eV off (root mean square), where 0.5 was allowed and predicting no change gives 0.70. A change of insulator was 0.69 eV off for electrons, against 0.64, and 0.87 for holes, against 0.92. Without silica, both were about twice as far off as predicting no change. Against internal photoemission, the conduction edges of insulators other than silica lay 0.5 eV too low on silicon, on average, and 0.5 eV too high on germanium. Barriers for holes were 0.7 eV too high on average, and Al₂O₃'s and HfO₂'s on silicon 0.9 to 2.3 eV too high. Nine of the alloy channels weren't compared, SiGe among them. The channel's gap, which the barrier for electrons subtracts, is unchecked, as are the density, the permittivity and the bonds.", "properties": {}}, "caveats": ["The potential feels no long-range field, and it sets where the ions near the interface end up, and so the interface's dipole. Melting eight pairs again in r²SCAN moved their mean barriers by up to 0.7 eV, and the standard errors leave that out.", "A stack has a gap if r²SCAN gives it over 0.3 eV at its one k-point. The others are averaged in, and the mean is unsound if they are the majority.", "By our own rule, a cell is partly crystallised if its cations' strongest Bragg peak is over half a perfect crystal's. Glassy ones have 0.15 to 0.4 of it, and some lie between.", "The hybrid's gaps of these glasses can miss those of real films by about 2 eV either way. Silica's is 9.9 eV against a measured 8.9 (Afanas'ev and Stesmans, 2000)."], "this_stack": {"electron_barrier_ev": 1.992, "hole_barrier_ev": 2.987, "r2scan_gap_at_one_k_point_ev": 1.214}, "mean_of_all_stacks": {"electron_barrier_ev": 2.026, "hole_barrier_ev": 2.954, "percent_with_a_gap": 100.0}, "partly_crystallised": false, "strongest_bragg_peak_of_the_cations": 0.337, "mean_atom_of_the_channel_faces": {"bonds_to_insulator_anions": 2.062, "bonds_to_insulator_cations": 0.0, "bonds_along_the_face": 0.0, "share_with_under_four_bonds": 0.0}, "largest_force_left_ev_angstrom": 0.288, "quench_ps": 13.8, "structure_from_learned_potential": {"lattice_angstrom": [[11.229, 0.0, 0.0], [0.0, 11.229, 0.0], [0.0, 0.0, 30.63]], "sites_fractional": [["Ge", 0.0154, 0.0141, 0.4499], ["Ge", 0.2463, 0.2227, 0.4585], ["Ge", 0.0176, 0.5179, 0.453], ["Ge", 0.2161, 0.7394, 0.4558], ["Ge", 0.5219, 0.0048, 0.4556], ["Ge", 0.7096, 0.235, 0.4616], ["Ge", 0.5164, 0.5286, 0.4641], ["Ge", 0.745, 0.7266, 0.4535], ["Ge", 0.3765, 0.1119, 0.4104], ["Ge", 0.3712, 0.6276, 0.4157], ["Ge", 0.8622, 0.1327, 0.4141], ["Ge", 0.8729, 0.6132, 0.4065], ["Si", 0.1357, 0.3721, 0.4146], ["Si", 0.1213, 0.873, 0.406], ["Si", 0.6131, 0.3792, 0.4149], ["Si", 0.6367, 0.8738, 0.4108], ["Si", 0.2484, 0.9963, 0.3652], ["Si", 0.2523, 0.4987, 0.3688], ["Si", 0.7516, 0.0007, 0.3668], ["Si", 0.7418, 0.4902, 0.3667], ["Ge", 0.0011, 0.2539, 0.3692], ["Ge", 0.9949, 0.7477, 0.3644], ["Ge", 0.497, 0.2508, 0.3678], ["Ge", 0.5002, 0.752, 0.3687], ["Ge", 0.1264, 0.1236, 0.3208], ["Ge", 0.3736, 0.3764, 0.3208], ["Ge", 0.1264, 0.6236, 0.3208], ["Ge", 0.3736, 0.8764, 0.3208], ["Ge", 0.6264, 0.1236, 0.3208], ["Ge", 0.8736, 0.3764, 0.3208], ["Ge", 0.6264, 0.6236, 0.3208], ["Ge", 0.8736, 0.8764, 0.3208], ["Ge", 0.0014, 0.9986, 0.2739], ["Ge", 0.2486, 0.2514, 0.2739], ["Ge", 0.0014, 0.4986, 0.2739], ["Ge", 0.2486, 0.7514, 0.2739], ["Ge", 0.5014, 0.9986, 0.2739], ["Ge", 0.7486, 0.2514, 0.2739], ["Ge", 0.5014, 0.4986, 0.2739], ["Ge", 0.7486, 0.7514, 0.2739], ["Ge", 0.3736, 0.1236, 0.2281], ["Ge", 0.3736, 0.6236, 0.2281], ["Ge", 0.8736, 0.1236, 0.2281], ["Ge", 0.8736, 0.6236, 0.2281], ["Si", 0.1264, 0.3764, 0.2281], ["Si", 0.1264, 0.8764, 0.2281], ["Si", 0.6264, 0.3764, 0.2281], ["Si", 0.6264, 0.8764, 0.2281], ["Si", 0.2486, 0.9986, 0.1833], ["Si", 0.2486, 0.4986, 0.1833], ["Si", 0.7486, 0.9986, 0.1833], ["Si", 0.7486, 0.4986, 0.1833], ["Ge", 0.0014, 0.2514, 0.1833], ["Ge", 0.0014, 0.7514, 0.1833], ["Ge", 0.5014, 0.2514, 0.1833], ["Ge", 0.5014, 0.7514, 0.1833], ["Ge", 0.1264, 0.1236, 0.1375], ["Ge", 0.3736, 0.3764, 0.1375], ["Ge", 0.1264, 0.6236, 0.1375], ["Ge", 0.3736, 0.8764, 0.1375], ["Ge", 0.6264, 0.1236, 0.1375], ["Ge", 0.8736, 0.3764, 0.1375], ["Ge", 0.6264, 0.6236, 0.1375], ["Ge", 0.8736, 0.8764, 0.1375], ["Ge", 0.9993, 0.0021, 0.0879], ["Ge", 0.247, 0.2515, 0.0903], ["Ge", 0.0111, 0.4982, 0.0876], ["Ge", 0.2498, 0.7491, 0.0857], ["Ge", 0.5034, 0.9973, 0.0901], ["Ge", 0.7469, 0.2553, 0.0919], ["Ge", 0.5011, 0.506, 0.0892], ["Ge", 0.7511, 0.7569, 0.0861], ["Ge", 0.37, 0.1216, 0.0471], ["Ge", 0.3879, 0.6262, 0.0361], ["Ge", 0.8612, 0.1288, 0.0441], ["Ge", 0.8941, 0.6356, 0.0424], ["Si", 0.1414, 0.3739, 0.0389], ["Si", 0.1323, 0.8895, 0.0402], ["Si", 0.6393, 0.3915, 0.0463], ["Si", 0.6312, 0.8935, 0.0396], ["Si", 0.2735, 0.9945, 0.9943], ["Si", 0.3055, 0.4542, 0.9939], ["Si", 0.7117, 0.0536, 0.9927], ["Si", 0.7882, 0.4933, 0.0017], ["Ge", 0.9785, 0.2678, 0.9998], ["Ge", 0.0154, 0.7659, 0.99], ["Ge", 0.5077, 0.2531, 0.0107], ["Ge", 0.4957, 0.7947, 0.9853], ["Zr", 0.4316, 0.9975, 0.6513], ["Zr", 0.8188, 0.1541, 0.776], ["Hf", 0.3072, 0.9308, 0.8217], ["O", 0.3342, 0.0785, 0.7053], ["Zr", 0.6559, 0.0633, 0.5933], ["O", 0.0418, 0.9163, 0.587], ["O", 0.2086, 0.9585, 0.7645], ["O", 0.1413, 0.7275, 0.9567], ["O", 0.3882, 0.3743, 0.6823], ["O", 0.2073, 0.2962, 0.8967], ["O", 0.8791, 0.6351, 0.7988], ["O", 0.8002, 0.7747, 0.6756], ["O", 0.1032, 0.6587, 0.6345], ["Hf", 0.7087, 0.4613, 0.9047], ["Hf", 0.8818, 0.367, 0.5431], ["Hf", 0.5445, 0.1163, 0.8419], ["Zr", 0.0286, 0.6768, 0.831], ["O", 0.6264, 0.9461, 0.6419], ["O", 0.6335, 0.6315, 0.4746], ["O", 0.168, 0.0244, 0.8505], ["Zr", 0.847, 0.4346, 0.8106], ["O", 0.3392, 0.7912, 0.7802], ["Zr", 0.3431, 0.8919, 0.5473], ["O", 0.0107, 0.1042, 0.7733], ["Zr", 0.1184, 0.1363, 0.9032], ["O", 0.5564, 0.2215, 0.5804], ["O", 0.7548, 0.5109, 0.7541], ["O", 0.4001, 0.5775, 0.6379], ["Hf", 0.45, 0.5446, 0.7045], ["O", 0.1628, 0.8566, 0.6792], ["O", 0.3678, 0.7264, 0.5757], ["O", 0.0641, 0.8202, 0.7931], ["O", 0.2852, 0.9087, 0.6159], ["O", 0.61, 0.1209, 0.4797], ["Hf", 0.2504, 0.6651, 0.9129], ["Zr", 0.2899, 0.7278, 0.6419], ["Zr", 0.0198, 0.4909, 0.6411], ["O", 0.1275, 0.1161, 0.4729], ["O", 0.131, 0.3899, 0.6097], ["O", 0.8326, 0.9932, 0.8016], ["O", 0.4614, 0.2476, 0.8695], ["O", 0.6145, 0.4699, 0.6073], ["Hf", 0.5239, 0.8056, 0.8881], ["O", 0.3257, 0.2523, 0.5067], ["O", 0.5032, 0.6804, 0.8418], ["O", 0.2718, 0.4992, 0.9444], ["O", 0.6151, 0.8389, 0.9424], ["O", 0.8539, 0.5448, 0.6786], ["Zr", 0.4958, 0.1199, 0.7363], ["O", 0.6074, 0.6413, 0.6773], ["O", 0.9895, 0.2093, 0.9457], ["O", 0.6162, 0.3915, 0.6917], ["O", 0.5297, 0.1588, 0.6661], ["Hf", 0.3865, 0.3868, 0.8994], ["Zr", 0.4887, 0.5852, 0.5771], ["O", 0.895, 0.458, 0.8775], ["O", 0.7445, 0.3036, 0.5112], ["O", 0.1737, 0.6241, 0.7843], ["O", 0.9399, 0.4744, 0.4995], ["O", 0.7847, 0.0354, 0.9476], ["O", 0.7041, 0.767, 0.7531], ["O", 0.3228, 0.5133, 0.8583], ["O", 0.4427, 0.822, 0.668], ["O", 0.1031, 0.5882, 0.8824], ["Zr", 0.91, 0.156, 0.6574], ["O", 0.5355, 0.4688, 0.9083], ["O", 0.6948, 0.5117, 0.8387], ["O", 0.3813, 0.9093, 0.9778], ["O", 0.7606, 0.9644, 0.5567], ["O", 0.4604, 0.9309, 0.5001], ["Zr", 0.2385, 0.3087, 0.6513], ["Zr", 0.7376, 0.6099, 0.6233], ["O", 0.6233, 0.1626, 0.7825], ["O", 0.8777, 0.734, 0.5999], ["O", 0.5181, 0.616, 0.764], ["Hf", 0.621, 0.8199, 0.6918], ["O", 0.1178, 0.1651, 0.6835], ["O", 0.4601, 0.956, 0.8617], ["O", 0.9043, 0.8135, 0.9524], ["O", 0.6937, 0.7859, 0.8612], ["O", 0.4005, 0.3451, 0.9751], ["O", 0.6016, 0.1463, 0.9825], ["Hf", 0.8394, 0.6643, 0.7307], ["O", 0.7883, 0.1703, 0.6122], ["O", 0.7932, 0.2623, 0.8311], ["O", 0.2894, 0.1403, 0.6248], ["O", 0.2348, 0.8209, 0.5036], ["O", 0.6953, 0.0671, 0.8715], ["O", 0.2977, 0.6619, 0.7058], ["O", 0.3458, 0.4825, 0.7599], ["Hf", 0.1451, 0.0157, 0.6382], ["O", 0.9231, 0.3347, 0.6637], ["O", 0.2765, 0.7753, 0.8613], ["Hf", 0.9963, 0.9675, 0.8226], ["O", 0.2154, 0.2764, 0.7685], ["O", 0.0062, 0.7192, 0.7162], ["Hf", 0.6558, 0.6644, 0.8073], ["O", 0.1341, 0.4337, 0.6948], ["Hf", 0.7891, 0.3798, 0.7067], ["O", 0.4216, 0.717, 0.9333], ["Hf", 0.5289, 0.3257, 0.6375], ["O", 0.7354, 0.5561, 0.9584], ["Hf", 0.8296, 0.1781, 0.8922], ["Hf", 0.1831, 0.7823, 0.7418], ["O", 0.045, 0.1394, 0.6062], ["Hf", 0.3634, 0.622, 0.8046], ["O", 0.4655, 0.0194, 0.5828], ["Hf", 0.0685, 0.4055, 0.8738], ["O", 0.8886, 0.3284, 0.7589], ["O", 0.7891, 0.1805, 0.7089], ["O", 0.3704, 0.339, 0.6008], ["O", 0.7319, 0.2979, 0.9212], ["O", 0.8752, 0.4855, 0.5948], ["Zr", 0.8157, 0.8859, 0.9047], ["O", 0.8887, 0.3962, 0.987], ["O", 0.2096, 0.0598, 0.9533], ["O", 0.9789, 0.9679, 0.5048], ["O", 0.9702, 0.9795, 0.666], ["O", 0.629, 0.6892, 0.5817], ["O", 0.0001, 0.2397, 0.8651], ["Zr", 0.9795, 0.7989, 0.6536], ["Hf", 0.1737, 0.4433, 0.7581], ["Hf", 0.8882, 0.852, 0.5498], ["O", 0.8323, 0.766, 0.4982], ["O", 0.5523, 0.9659, 0.7233], ["O", 0.0461, 0.4478, 0.8108], ["Hf", 0.0697, 0.0863, 0.5439], ["O", 0.4663, 0.5093, 0.5178], ["O", 0.2447, 0.0546, 0.5476], ["O", 0.9932, 0.2404, 0.532], ["O", 0.9439, 0.8121, 0.8616], ["O", 0.9449, 0.0251, 0.8858], ["Hf", 0.1723, 0.1231, 0.7444], ["O", 0.1121, 0.6308, 0.4735], ["O", 0.4075, 0.0745, 0.7946], ["Hf", 0.3802, 0.1872, 0.5649]]}, "structure_after_r2scan": {"lattice_angstrom": [[11.229, 0.0, 0.0], [0.0, 11.229, 0.0], [0.0, 0.0, 30.63]], "sites_fractional": [["Ge", 0.0108, 0.0038, 0.4539], ["Ge", 0.243, 0.2242, 0.4608], ["Ge", 0.015, 0.5216, 0.4519], ["Ge", 0.2176, 0.7326, 0.4546], ["Ge", 0.519, 0.0018, 0.4576], ["Ge", 0.7117, 0.2272, 0.4616], ["Ge", 0.5261, 0.5275, 0.4655], ["Ge", 0.7484, 0.7271, 0.4548], ["Ge", 0.377, 0.1134, 0.4128], ["Ge", 0.3766, 0.6233, 0.4169], ["Ge", 0.8628, 0.1239, 0.4155], ["Ge", 0.8724, 0.6167, 0.4055], ["Si", 0.1336, 0.3733, 0.416], ["Si", 0.1217, 0.8709, 0.4079], ["Si", 0.6198, 0.3776, 0.4163], ["Si", 0.635, 0.8719, 0.4128], ["Si", 0.2476, 0.9975, 0.3662], ["Si", 0.2529, 0.4979, 0.369], ["Si", 0.7493, 0.9978, 0.3669], ["Si", 0.7428, 0.4906, 0.3662], ["Ge", 0.0009, 0.2505, 0.3699], ["Ge", 0.9966, 0.7498, 0.3638], ["Ge", 0.4985, 0.2521, 0.3684], ["Ge", 0.5009, 0.751, 0.3687], ["Ge", 0.1264, 0.1236, 0.3208], ["Ge", 0.3736, 0.3764, 0.3208], ["Ge", 0.1264, 0.6236, 0.3208], ["Ge", 0.3736, 0.8764, 0.3208], ["Ge", 0.6264, 0.1236, 0.3208], ["Ge", 0.8736, 0.3764, 0.3208], ["Ge", 0.6264, 0.6236, 0.3208], ["Ge", 0.8736, 0.8764, 0.3208], ["Ge", 0.0014, 0.9986, 0.2739], ["Ge", 0.2486, 0.2514, 0.2739], ["Ge", 0.0014, 0.4986, 0.2739], ["Ge", 0.2486, 0.7514, 0.2739], ["Ge", 0.5014, 0.9986, 0.2739], ["Ge", 0.7486, 0.2514, 0.2739], ["Ge", 0.5014, 0.4986, 0.2739], ["Ge", 0.7486, 0.7514, 0.2739], ["Ge", 0.3736, 0.1236, 0.2281], ["Ge", 0.3736, 0.6236, 0.2281], ["Ge", 0.8736, 0.1236, 0.2281], ["Ge", 0.8736, 0.6236, 0.2281], ["Si", 0.1264, 0.3764, 0.2281], ["Si", 0.1264, 0.8764, 0.2281], ["Si", 0.6264, 0.3764, 0.2281], ["Si", 0.6264, 0.8764, 0.2281], ["Si", 0.2486, 0.9986, 0.1833], ["Si", 0.2486, 0.4986, 0.1833], ["Si", 0.7486, 0.9986, 0.1833], ["Si", 0.7486, 0.4986, 0.1833], ["Ge", 0.0014, 0.2514, 0.1833], ["Ge", 0.0014, 0.7514, 0.1833], ["Ge", 0.5014, 0.2514, 0.1833], ["Ge", 0.5014, 0.7514, 0.1833], ["Ge", 0.1264, 0.1236, 0.1375], ["Ge", 0.3736, 0.3764, 0.1375], ["Ge", 0.1264, 0.6236, 0.1375], ["Ge", 0.3736, 0.8764, 0.1375], ["Ge", 0.6264, 0.1236, 0.1375], ["Ge", 0.8736, 0.3764, 0.1375], ["Ge", 0.6264, 0.6236, 0.1375], ["Ge", 0.8736, 0.8764, 0.1375], ["Ge", 0.9988, 0.0007, 0.0892], ["Ge", 0.2463, 0.2503, 0.0916], ["Ge", 0.0092, 0.498, 0.0884], ["Ge", 0.2485, 0.7462, 0.0862], ["Ge", 0.5026, 0.9952, 0.0909], ["Ge", 0.7476, 0.2533, 0.093], ["Ge", 0.5005, 0.5048, 0.0901], ["Ge", 0.7509, 0.7549, 0.0875], ["Ge", 0.3653, 0.1167, 0.0486], ["Ge", 0.3843, 0.6206, 0.0366], ["Ge", 0.8589, 0.1229, 0.0456], ["Ge", 0.8871, 0.6306, 0.0431], ["Si", 0.1366, 0.3701, 0.0405], ["Si", 0.1263, 0.884, 0.0415], ["Si", 0.6363, 0.3869, 0.0479], ["Si", 0.6272, 0.8849, 0.0405], ["Si", 0.2686, 0.9868, 0.997], ["Si", 0.3003, 0.4467, 0.9965], ["Si", 0.7068, 0.0456, 0.9969], ["Si", 0.783, 0.4854, 0.0034], ["Ge", 0.9751, 0.2619, 0.003], ["Ge", 0.0048, 0.7624, 0.9922], ["Ge", 0.5044, 0.2476, 0.0143], ["Ge", 0.4898, 0.7847, 0.9876], ["Zr", 0.4341, 0.9593, 0.6529], ["Zr", 0.8135, 0.1287, 0.7813], ["Hf", 0.2954, 0.9169, 0.8223], ["O", 0.3181, 0.1551, 0.7186], ["Zr", 0.6538, 0.0335, 0.5952], ["O", 0.0521, 0.8506, 0.5951], ["O", 0.2096, 0.9487, 0.7597], ["O", 0.131, 0.7194, 0.9592], ["O", 0.4192, 0.3637, 0.6858], ["O", 0.1957, 0.2843, 0.9005], ["O", 0.8627, 0.6226, 0.8021], ["O", 0.7896, 0.7353, 0.6751], ["O", 0.1001, 0.6203, 0.6387], ["Hf", 0.6959, 0.4449, 0.9072], ["Hf", 0.8809, 0.3784, 0.5403], ["Hf", 0.5354, 0.0966, 0.844], ["Zr", 0.0172, 0.6598, 0.8326], ["O", 0.6214, 0.9135, 0.6445], ["O", 0.6383, 0.6344, 0.4793], ["O", 0.1595, 0.0091, 0.8537], ["Zr", 0.8368, 0.4143, 0.8142], ["O", 0.3282, 0.7746, 0.7829], ["Zr", 0.3416, 0.8687, 0.5491], ["O", 0.9991, 0.0768, 0.781], ["Zr", 0.1085, 0.1231, 0.906], ["O", 0.5559, 0.1899, 0.5795], ["O", 0.7559, 0.4829, 0.7558], ["O", 0.3872, 0.5555, 0.639], ["Hf", 0.4353, 0.5354, 0.7063], ["O", 0.1556, 0.8327, 0.679], ["O", 0.3638, 0.7012, 0.5753], ["O", 0.0794, 0.8104, 0.8023], ["O", 0.2879, 0.8772, 0.6182], ["O", 0.6078, 0.1185, 0.4807], ["Hf", 0.2399, 0.6533, 0.9166], ["Zr", 0.2762, 0.7002, 0.6417], ["Zr", 0.0315, 0.4461, 0.6438], ["O", 0.1192, 0.1196, 0.469], ["O", 0.1471, 0.3399, 0.619], ["O", 0.8197, 0.9705, 0.8092], ["O", 0.4522, 0.2288, 0.8715], ["O", 0.6161, 0.4462, 0.6105], ["Hf", 0.503, 0.787, 0.8895], ["O", 0.2753, 0.2223, 0.519], ["O", 0.495, 0.655, 0.8455], ["O", 0.2633, 0.4885, 0.947], ["O", 0.6044, 0.8256, 0.9422], ["O", 0.8667, 0.516, 0.6824], ["Zr", 0.4864, 0.1065, 0.738], ["O", 0.6015, 0.6078, 0.6824], ["O", 0.9832, 0.1996, 0.9495], ["O", 0.6474, 0.3236, 0.6925], ["O", 0.5128, 0.1265, 0.6675], ["Hf", 0.3746, 0.3688, 0.9004], ["Zr", 0.4869, 0.563, 0.5804], ["O", 0.8823, 0.4425, 0.8818], ["O", 0.7537, 0.2879, 0.5121], ["O", 0.1639, 0.6075, 0.7869], ["O", 0.9235, 0.4929, 0.4973], ["O", 0.7761, 0.0247, 0.9514], ["O", 0.6967, 0.7466, 0.7541], ["O", 0.3099, 0.4938, 0.8598], ["O", 0.439, 0.7819, 0.6697], ["O", 0.0921, 0.579, 0.8854], ["Zr", 0.9059, 0.1197, 0.6589], ["O", 0.5226, 0.4505, 0.9116], ["O", 0.6842, 0.495, 0.8411], ["O", 0.3778, 0.9024, 0.9819], ["O", 0.7773, 0.9482, 0.5633], ["O", 0.4571, 0.9372, 0.5044], ["Zr", 0.2665, 0.2737, 0.6628], ["Zr", 0.7422, 0.5872, 0.6261], ["O", 0.6163, 0.1372, 0.7838], ["O", 0.8693, 0.7113, 0.5987], ["O", 0.5075, 0.604, 0.7664], ["Hf", 0.6114, 0.788, 0.6944], ["O", 0.1009, 0.119, 0.6843], ["O", 0.4479, 0.9409, 0.8636], ["O", 0.8895, 0.8043, 0.9553], ["O", 0.6771, 0.772, 0.8627], ["O", 0.3929, 0.3364, 0.9793], ["O", 0.5966, 0.1376, 0.9875], ["Hf", 0.8329, 0.6393, 0.7328], ["O", 0.7573, 0.1494, 0.6245], ["O", 0.7776, 0.2446, 0.8357], ["O", 0.2912, 0.1035, 0.632], ["O", 0.2378, 0.8118, 0.503], ["O", 0.6844, 0.0479, 0.8764], ["O", 0.2828, 0.6435, 0.7079], ["O", 0.3367, 0.4629, 0.7635], ["Hf", 0.1373, 0.9824, 0.6324], ["O", 0.9309, 0.2998, 0.6649], ["O", 0.287, 0.7621, 0.8664], ["Hf", 0.9852, 0.9469, 0.8299], ["O", 0.176, 0.2605, 0.7819], ["O", 0.997, 0.7072, 0.7225], ["Hf", 0.6485, 0.6499, 0.8107], ["O", 0.1423, 0.401, 0.7007], ["Hf", 0.808, 0.3502, 0.7102], ["O", 0.4108, 0.7043, 0.9389], ["Hf", 0.5525, 0.2924, 0.6391], ["O", 0.7264, 0.5427, 0.9597], ["Hf", 0.8185, 0.1637, 0.8967], ["Hf", 0.1737, 0.7667, 0.743], ["O", 0.0259, 0.0973, 0.5998], ["Hf", 0.3549, 0.6059, 0.807], ["O", 0.466, 0.9888, 0.5869], ["Hf", 0.0558, 0.3937, 0.8782], ["O", 0.8914, 0.3016, 0.7658], ["O", 0.8098, 0.1429, 0.7147], ["O", 0.3807, 0.3024, 0.609], ["O", 0.7238, 0.2842, 0.9264], ["O", 0.8799, 0.4659, 0.5981], ["Zr", 0.7941, 0.8728, 0.9074], ["O", 0.8865, 0.391, 0.9901], ["O", 0.2035, 0.0504, 0.9559], ["O", 0.9934, 0.9797, 0.5128], ["O", 0.9538, 0.9438, 0.6627], ["O", 0.6237, 0.6677, 0.5886], ["O", 0.9882, 0.2282, 0.8689], ["Zr", 0.9753, 0.7661, 0.6528], ["Hf", 0.1651, 0.4245, 0.7641], ["Hf", 0.9043, 0.8386, 0.5521], ["O", 0.8446, 0.7728, 0.4969], ["O", 0.5146, 0.9413, 0.7202], ["O", 0.0298, 0.4441, 0.816], ["Hf", 0.0914, 0.1199, 0.5393], ["O", 0.4757, 0.4957, 0.5189], ["O", 0.2358, 0.0237, 0.5579], ["O", 0.0146, 0.276, 0.5347], ["O", 0.9278, 0.7929, 0.8648], ["O", 0.9366, 0.0115, 0.8912], ["Hf", 0.1524, 0.1128, 0.7475], ["O", 0.1129, 0.6279, 0.4747], ["O", 0.4022, 0.054, 0.7964], ["Hf", 0.3779, 0.1565, 0.5718]]}, "definitions": "The barrier for holes is the channel's valence edge less the insulator's, and that for electrons is the insulator's conduction edge less the channel's. By our own rule, the glass's valence edge passes over one filled level for every 20 anions, which in oxides usually puts it 0.2 to 0.7 eV under the highest, and with nitrogen can put it further. Its conduction edge passes over up to as many empty levels that are spread over fewer than ten atoms.", "run_times": ["r²SCAN and HSE06 on the channel's crystal in our DFT code (8 atoms): 227 s on 16 vCPUs (AMD EPYC).", "melt, quench and vibrations of the glass with PET-MAD, 6 runs (99 atoms): 1,323 to 3,395 s each on 4 vCPUs (AMD EPYC, Intel Xeon).", "r²SCAN relaxation of the glass in our DFT code, 6 runs (99 atoms): 97 to 280 s each on 16 vCPUs (AMD EPYC, Intel Xeon).", "levels of the glass in our DFT code, once with HSE06 and twice with dielectric-dependent PBE0, 6 runs (99 atoms): 339 to 911 s each on 16 vCPUs (AMD EPYC, Intel Xeon).", "melt and quench of the insulator on the channel with PET-MAD, 10 runs (224 atoms): 622 to 1,335 s each on 16 vCPUs (AMD EPYC, Intel Xeon).", "r²SCAN relaxation of the stack in our DFT code, 10 runs (224 atoms): 238 to 698 s each on 16 vCPUs (AMD EPYC, Intel Xeon)."]}